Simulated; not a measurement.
{"formula": "Ba2AlPaO6", "space_group": "Fm-3m", "property": "Bader charges", "method": {"name": "r²SCAN, with Bader's analysis of the density", "program": "our DFT code", "known_error": "In our tests on over 100 crystals, our DFT code's and VASP's mean charges of an element differed by 0.01 e in the median, and by about 0.3 e at most, in perchlorates, where our DFT code's match a calculation with all the electrons."}, "notes": ["A Bader charge is not an oxidation state: in a salt it's usually smaller, and in an alloy it also counts how the atoms share the space.", "Our own script averages the atoms' charges, and gives any maximum of the density on a bond between two like atoms of a non-metal or metalloid to those atoms.", "The values leave out spin–orbit coupling.", "The remaining notes are on the crystal's structure and ground state.", "Few compounds of Pa have been made, so a missing competing phase is likelier than usual.", "Where empty 5f levels set the gap, that in r²SCAN can be far narrower than a hybrid functional's, and we haven't tested it against measurement.", "With spin–orbit coupling a gap in r²SCAN is usually too narrow, so it needn't be nearer the real one than the gap without."], "values": {"mean_charges_e": {"Ba": 1.57, "Al": 2.58, "Pa": 2.84, "O": -1.43}, "mean_basin_volumes_Å3": {"Ba": 21.7, "Al": 3.4, "Pa": 14.8, "O": 13.3}}, "structure": {"cell": {"a": 8.275}, "sites": [["Ba", "8c", 0.25, 0.25, 0.25], ["Al", "4a", 0, 0, 0], ["Pa", "4b", 0.5, 0.5, 0.5], ["O", "24e", 0.2365, 0, 0]], "relaxed_in": "r²SCAN", "starting_structure": "a calculated one from the Alexandria database"}, "ground_state": {"method": "r²SCAN", "program": "our DFT code", "energy_above_hull_meV_per_atom": 12, "magnetic_order": "none"}, "run_times": {"this_property": ["Our DFT code, r²SCAN single point with Bader charges (10 atoms, 7×7×7 k-mesh): 12 s on 4 vCPUs (Intel Xeon)."]}}